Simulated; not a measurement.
{"formula": "K2ZnF4", "space_group": "I4/mmm", "property": "elastic stiffness", "method": {"name": "r²SCAN, from the stresses under strains of about 1% with the atoms relaxed, at 0 K", "program": "dft", "known_error": "In our tests of r²SCAN on semiconductors and insulators without moments, the bulk modulus was typically 6% from the measured one (167 crystals), and the shear modulus 4%, mostly too high (57)."}, "notes": ["The constants are the independent ones, in Voigt's notation, with x along a and y in the plane of a and b.", "The first three moduli are a polycrystal's, as Hill's means of Reuss's and Voigt's bounds, and they give the sound speeds and the Debye temperature. The hydrostatic bulk modulus is a single crystal's, in the limit of zero pressure. The minimum conductivity is Cahill's estimate of what vibrations alone would carry in the same solid fully disordered, at high temperature, and isn't the crystal's.", "An elastically stable crystal can still have unstable vibrations.", "The remaining notes are on the crystal's structure and ground state.", "The gap of a halide in r²SCAN is typically 25 to 35% too narrow, by our tests."], "structure": {"cell": {"a": 4.047, "c": 13.049}, "sites": [["K", "4e", 0, 0, 0.3549], ["Zn", "2a", 0, 0, 0], ["F", "4c", 0, 0.5, 0], ["F", "4e", 0, 0, 0.1548]], "relaxed_in": "r²SCAN", "starting_structure": "a measured one from the Crystallography Open Database"}, "values": {"bulk_modulus_GPa": 53.0, "shear_modulus_GPa": 23.8, "young_modulus_GPa": 62.0, "poisson_ratio": 0.3, "elastically_stable": true, "elastic_constants_GPa": {"C11": 95.1, "C12": 27.2, "C13": 34.3, "C33": 95.0, "C44": 17.3, "C66": 25.3}, "density_g_per_cm3": 3.41, "hydrostatic_bulk_modulus_GPa": 53.0, "bulk_modulus_bounds_GPa": [53.0, 53.0], "shear_modulus_bounds_GPa": [22.9, 24.6], "universal_anisotropy_index": 0.37, "bulk_over_shear_modulus": 2.23, "young_moduli_along_x_y_z_GPa": [80.1, 80.1, 75.8], "linear_compressibilities_along_x_y_z_per_TPa": [6.55, 6.55, 5.8], "longitudinal_sound_speed_km_per_s": 4.98, "transverse_sound_speed_km_per_s": 2.64, "mean_sound_speed_km_per_s": 2.95, "debye_temperature_K": 354, "minimum_lattice_thermal_conductivity_W_per_m_K": 0.93}, "ground_state": {"method": "r²SCAN", "program": "dft", "energy_above_hull_meV_per_atom": 0, "magnetic_order": "none"}, "run_times": {"this_property": ["r²SCAN relaxation in a fixed cell for the elastic constants, 5 runs (7 atoms, 147 k-points): from 6 s (2 steps) to 15 s (4 steps) on 4 vCPUs (AMD EPYC), summing to 58 s."]}}